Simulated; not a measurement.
{"formula": "CsPaCl5", "space_group": "C2/c", "property": "band gap", "method": {"name": "HSE06, without phonons or spin–orbit coupling", "program": "dft", "known_error": "We have no test on such magnets, and in our tests on four magnetic dioxides of actinides HSE06 missed the measured gap by 0.3 eV on average."}, "notes": ["Spin–orbit coupling, which is left out, splits a partly filled f shell, and may change this gap markedly.", "Coordinates of k are in the reciprocal axes of the conventional cell.", "The remaining notes are on the crystal's structure and ground state.", "Few compounds of Pa have been made, so a missing competing phase is likelier than usual.", "A partly filled 5f shell has several states in r²SCAN, and a calculation can end in one that is up to 0.1 eV per atom above the lowest, with another gap and another ranking of the magnetic orders.", "r²SCAN puts the filled 5f levels of protactinium too high and the empty ones too low, so the real gap may be much wider than r²SCAN's, as it was by 1.5 to 2 eV in our tests of three dioxides.", "r²SCAN+rVV10 can choose the wrong magnetic order, or give one to a crystal that really has none."], "caution": "The crystal's structure or ground state is in some doubt; see the notes after the results.", "structure": {"cell": {"a": 12.01, "b": 7.523, "c": 11.185, "beta": 115.84}, "sites": [["Cs", "4e", 0, 0.503, 0.25], ["Pa", "4a", 0, 0, 0], ["Cl", "4e", 0, 0.0191, 0.25], ["Cl", "8f", 0.1376, 0.2839, 0.0576], ["Cl", "8f", 0.1865, 0.213, 0.6059]], "relaxed_in": "r²SCAN+rVV10", "starting_structure": "a calculated one from the Alexandria database"}, "values": {"band_gap_eV": 3.29, "gap_type": "direct", "valence_top_at": "zone-boundary point k = (1, 0, −0.5)", "conduction_bottom_at": "zone-boundary point k = (1, 0, −0.5)", "least_direct_gap_eV": 3.29, "band_gap_with_spin_orbit_eV": null}, "ground_state": {"method": "r²SCAN+rVV10", "program": "dft", "energy_above_hull_meV_per_atom": 69, "band_gap_eV": 1.14, "band_gap_with_spin_orbit_eV": 0.9, "magnetic_order": "antiferromagnetic", "kind_of_order_is_decided_in_this_method": false}, "notes_on_the_results": {"notes": ["The valence bands are as high at the zone-boundary point k = (0.5, 0.5, 0), to within 0.01 eV.", "HSE06 with spin–orbit coupling isn't set up here for magnets. The change that the coupling makes in r²SCAN+rVV10 would leave a gap of 3.06 eV, but what it does to this partly filled shell there needn't hold in HSE06.", "The remaining notes are on the crystal's structure and ground state.", "The crystal's relaxation moved far from the starting structure.", "The ground state's moments on protactinium are the spins alone, without the orbital moments that spin–orbit coupling brings. The real moments on protactinium, and their order, may be quite different, or they may vanish.", "The magnetic order is undecided, since the lowest states are too close to rank with confidence.", "The gap depends on the order: in r²SCAN+rVV10 and on the same k-points, another state, with a net moment of 1.0 μB per formula unit, has a gap that is 0.14 eV narrower."]}, "run_times": {"this_property": ["HSE06 single point with band energies, 2 runs (14 atoms, 18 k-points, spin-polarised): 6.7 min (bands at 7 k-points) and 15 min (bands at 5 k-points) on 16 vCPUs (Intel Xeon).", "PBEsol+U single point, 2 runs (14 atoms, 9 k-points, spin-polarised): 24 to 39 s each on 4 vCPUs (Intel Xeon).", "PBEsol+U search for the lowest filling of the orbitals (14 atoms, 9 k-points, spin-polarised, light settings): 72 s on 4 vCPUs (Intel Xeon).", "Together these used 5.9 vCPU-hours."]}}